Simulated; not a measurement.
{"formula": "CoSe2", "space_group": "Pa-3", "property": "sound speeds, the Debye temperature, and rough estimates of the thermal conductivity", "method": {"name": "Christoffel's equation for sound, starting from the crystal as relaxed in AM05", "program": "VASP 6.6.1", "run_in": "AM05", "by_quantity": ["Debye temperature, longitudinal speed of sound, transverse speed of sound: AM05, from the elastic constants"], "in_general": "The elastic constants, from strained cells in the ground state's own method, give the speeds and the Debye temperature. Cahill's model gives the conductivity of a glass, and Slack's formula a rough one for the crystal, with no scattering calculated and the anharmonicity guessed from Poisson's ratio. In our test on 51 measured crystals, with r²SCAN's elastic constants, Slack's was typically off by a factor of 2.6, either way. The ground state's own program gives the stresses. Our own scripts fit the elastic constants to them, and apply the published formulas."}, "values": {"longitudinal_sound_speed_of_a_polycrystal_in_km/s": 5.52, "shear_sound_speed_of_a_polycrystal_in_km/s": 3.22, "Debye_mean_of_the_sound_speeds_in_km/s": 3.56, "highest_sound_speed_in_any_direction_in_km/s": 5.89, "lowest_sound_speed_in_any_direction_in_km/s": 2.95, "acoustic_impedance_of_a_polycrystal_in_MRayl": 42.3, "Debye_temperature_from_the_elastic_constants_in_K": 423, "least_lattice_thermal_conductivity_at_300_K_by_Cahill's_model_in_W/(m_K)": 0.94, "lattice_thermal_conductivity_at_300_K_by_Slack's_formula_in_W/(m_K)": null}, "structure": {"cell": {"a": 5.727}, "sites": [["Co", "4a", 0, 0, 0], ["Se", "8c", 0.3712, 0.3712, 0.3712]], "relaxed_in": "AM05", "starting_structure": "a measured one from the Crystallography Open Database"}, "notes_on_the_results": {"notes": ["Sound, from the elastic constants by VASP's AM05: in a polycrystal 5.52 km/s lengthwise and 3.22 in shear, from a bulk modulus of 128 GPa, a shear modulus of 79.6 GPa and a density of 7.67 g/cm³. Its acoustic impedance is 42.3 MRayl.", "The three waves' speeds in km/s are 5.89, 2.95 and 2.95 along a. Over all directions they range from 2.95 to 5.89.", "Debye temperature: 423 K, from a mean speed of 3.56 km/s, which is over the single crystal's directions and weights the slowest waves most.", "Cahill's model gives 0.94 W/(m K) at 300 K for the conductivity that its lattice would have as a glass, which is roughly the least that it could have.", "In AM05 it is a metal, whose electrons carry and scatter heat, so Slack's estimate is left out."]}, "run_times": {"this_calculation": ["The learned potential PET-OMat, finite-difference Hessian to precondition DFT's relaxation, 2 runs (12 atoms): 6 s each on 4 vCPUs (Intel Xeon).", "VASP, AM05 relaxation in a fixed cell for the elastic constants, 2 runs (12 atoms, 10×10×10 k-mesh, 3 steps): 14 to 23 min each on 16 vCPUs (Intel Xeon).", "Together these used 9.9 vCPU-hours."]}}